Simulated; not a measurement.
{"formula": "Zr4In5Al2", "space_group": "P2/m", "property": "relaxed structure and formation energy", "method": {"name": "r²SCAN", "program": "dft", "known_error": "On alloys and other crystals with few anions or none in our tests, it missed measured formation enthalpies by 0.05 eV per atom and volumes by 1.5% on average. Its competing phases and elements may have used any of our builds. Put on one zero, their energies agreed within 0.13 meV per atom in nine of ten, but about one magnetic run in fifty ended in another state."}, "notes": ["A learned potential took the relaxation's first steps, and DFT finished it. No distortion of lower symmetry was looked for, except any that an order of spins or orbitals brings, so the crystal may be unstable against one.", "The hull is built from a list of measured and predicted phases of these elements, in the same method. Most of those were relaxed by a learned potential and then loosely by DFT, which in a few left the potential's cell as it was.", "In our tests the cohesive energies of 22 transition metals missed by 0.4 eV per atom on average, and a compound carries its elements' errors in proportion.", "The states at the Fermi level are averaged over about 0.1 eV.", "A label such as Zr1 counts that element's sites, in the structure's order.", "The formation energy is relative to ω-Zr (lower in r²SCAN than its usual form), tetragonal In and fcc Al.", "Our list of phases has no other structure of this formula, so none was compared."], "caution": "Some of these results are doubtful; see the notes after them.", "values": {"formation_energy_eV_per_atom": -0.42, "energy_above_hull_meV_per_atom": 45, "cohesive_energy_eV_per_atom": 4.23, "band_gap_eV": 0.0, "states_at_fermi_level_per_eV_per_atom": 0.52, "unenhanced_sommerfeld_coefficient_mJ_per_K2_per_mol_of_atoms": 1.22, "density_g_per_cm3": 7.08, "volume_Å3_per_atom": 21.18, "magnetic_order": "ferromagnetic", "kind_of_order_is_decided_in_this_method": false, "net_moment_μB_per_formula_unit": 0.24, "dimensions_of_bonding": 3, "is_polar": false, "nearest_neighbours_Å": {"Al–Al": 2.62, "In–Al": 2.83, "Zr–Al": 2.93, "In–In": 2.96}, "neighbours": {"Zr1": "4 Al (2 at 2.94 and 2 at 2.98 Å), 6 In (2 at 3.10, 2 at 3.14 and 2 at 3.20 Å) and 3 Zr (2 at 3.19 and 1 at 3.64 Å)", "Zr2": "2 Al at 2.93 Å, 8 In at 3.10 to 3.21 Å and 3 Zr (2 at 3.19 and 1 at 3.65 Å)", "In1": "6 In (4 at 2.96 and 2 at 3.19 Å) and 4 Zr at 3.12 Å", "In2": "1 Al at 2.88 Å, 4 In (1 at 2.96, 1 at 3.12 and 2 at 3.19 Å) and 6 Zr (2 at 3.10, 2 at 3.14 and 2 at 3.21 Å)", "In3": "1 Al at 2.83 Å, 4 In (1 at 2.96, 1 at 3.12 and 2 at 3.19 Å) and 6 Zr (2 at 3.10, 2 at 3.17 and 2 at 3.20 Å)", "Al": "3 Al (1 at 2.62 and 2 at 3.19 Å), 2 In at 2.83 and 2.88 Å and 6 Zr (2 at 2.93, 2 at 2.94 and 2 at 2.98 Å)"}, "lowest_mixture_of_other_formulas": [{"formula": "Zr2In3", "space_group": "P4/m", "share_of_atoms": 0.455, "formation_energy_eV_per_atom": -0.42, "structure_is_from": "Alexandria"}, {"formula": "ZrAl2", "space_group": "P6_3/mmc", "share_of_atoms": 0.273, "formation_energy_eV_per_atom": -0.607, "structure_is_from": "the Materials Project"}, {"formula": "ZrIn2", "space_group": "I4_1/amd", "share_of_atoms": 0.273, "formation_energy_eV_per_atom": -0.4, "structure_is_from": "the Materials Project"}], "energy_above_that_mixture_meV_per_atom": 45}, "structure": {"cell": {"a": 7.573, "b": 3.189, "c": 9.674, "beta": 94.37}, "sites": [["Zr", "2m", 0.2352, 0, 0.5554], ["Zr", "2m", 0.3294, 0, 0.1236], ["In", "1b", 0, 0.5, 0], ["In", "2n", 0.0626, 0.5, 0.3061], ["In", "2n", 0.3187, 0.5, 0.8402], ["Al", "2n", 0.4399, 0.5, 0.3691]], "relaxed_in": "r²SCAN", "before_relaxation": {"source": "a calculated one from the Alexandria database", "space_group": "P2/m", "cell": {"a": 7.621, "b": 3.201, "c": 9.709, "beta": 94.34}, "sites": [["Zr", "2m", 0.2378, 0, 0.5566], ["Zr", "2m", 0.3277, 0, 0.1242], ["In", "1b", 0, 0.5, 0], ["In", "2n", 0.0613, 0.5, 0.3079], ["In", "2n", 0.3205, 0.5, 0.8413], ["Al", "2n", 0.4389, 0.5, 0.3692]]}}, "notes_on_the_results": {"notes": ["The magnetic order is undecided, since the lowest states are too close to rank with confidence. DFT often gives a metal weak moments that the real one lacks, so this one's may not be real."]}, "run_times": {"relaxation_and_ground_state": ["The learned potential PET-MAD, first guess at the structure, which DFT may not use (11 atoms): 10 s on 4 vCPUs (Intel Xeon).", "r²SCAN single point, 2 runs (11 atoms): 14 s (144 k-points, light settings) and 15 s (48 k-points, spin-polarised) on 4 vCPUs (AMD EPYC).", "r²SCAN single point, 10 runs: from 6 s to 36 s (both of those: 11 atoms, 144 k-points, spin-polarised, light settings) on 16 vCPUs (AMD EPYC), summing to 3.0 min.", "r²SCAN relaxation (11 atoms, 160 k-points, spin-polarised, 5 steps): 15 s on 16 vCPUs (AMD EPYC).", "r²SCAN single point with band energies (11 atoms, 400 k-points, bands at 294 k-points, spin-polarised): 42 s on 16 vCPUs (AMD EPYC).", "Together these used 66 vCPU-minutes."]}}